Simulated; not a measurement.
{"formula": "CuPdAsO6", "space_group": "P-31c", "property": "relaxed structure and formation energy", "method": {"name": "r²SCAN", "program": "dft", "known_error": "On oxides and halides in our tests, it missed measured formation enthalpies by 0.07 eV per atom and volumes by 1% on average. Its competing phases and elements may have used any of our builds. Put on one zero, their energies agreed within 0.13 meV per atom in nine of ten, but about one magnetic run in fifty ended in another state."}, "notes": ["A learned potential took the relaxation's first steps, and DFT finished it. No distortion of lower symmetry was looked for, except any that an order of spins or orbitals brings, so the crystal may be unstable against one.", "The hull is built from a list of measured and predicted phases of these elements, in the same method. Most of those were relaxed by a learned potential and then loosely by DFT, which in a few left the potential's cell as it was.", "In our tests the cohesive energies of 22 transition metals missed by 0.4 eV per atom on average, and a compound carries its elements' errors in proportion.", "The states at the Fermi level are averaged over about 0.1 eV.", "Our list of phases has no other structure of this formula, so none was compared.", "r²SCAN binds monovalent Cu in oxides too weakly against divalent Cu and the metal, by about 0.1 eV for each Cu atom in our test against measurement. So it makes Cu₂O unstable against CuO and Cu, though the real one is stable.", "Without a U, r²SCAN can turn an insulating oxide or halide with moments into a metal.", "r²SCAN can give a metal moments that are too large, or that the real one lacks, and can choose the wrong order."], "structure": {"cell": {"a": 4.915, "c": 8.558}, "sites": [["Cu", "2b", 0, 0, 0], ["Pd", "2c", "1/3", "2/3", 0.25], ["As", "2d", "2/3", "1/3", 0.25], ["O", "12i", 0.0207, 0.3612, 0.6293]], "relaxed_in": "r²SCAN", "before_relaxation": {"source": "a calculated one from the Alexandria database", "space_group": "P-31c", "cell": {"a": 5.015, "c": 8.71}, "sites": [["Cu", "2b", 0, 0, 0], ["Pd", "2c", "1/3", "2/3", 0.25], ["As", "2d", "2/3", "1/3", 0.25], ["O", "12i", 0.0201, 0.3626, 0.6294]]}}, "values": {"formation_energy_eV_per_atom": -0.748, "energy_above_hull_meV_per_atom": 81, "cohesive_energy_eV_per_atom": 3.85, "band_gap_eV": 0.0, "states_at_fermi_level_per_eV_per_atom": 0.3, "unenhanced_sommerfeld_coefficient_mJ_per_K2_per_mol_of_atoms": 0.71, "density_g_per_cm3": 6.32, "volume_Å3_per_atom": 9.95, "magnetic_order": "ferromagnetic", "kind_of_order_is_decided_in_this_method": true, "net_moment_μB_per_formula_unit": 2.0, "dimensions_of_bonding": 3, "is_polar": false, "nearest_neighbours_Å": {"As–O": 1.84, "Pd–O": 1.97, "Cu–O": 2.05}, "neighbours": {"Cu": "6 O at 2.05 Å [CuO₆ octahedron, angles 86 to 94°]", "Pd": "6 O at 1.97 Å [PdO₆ octahedron, angles 80 to 95°]", "As": "6 O at 1.84 Å [AsO₆ octahedron]", "O": "1 As at 1.84 Å, 1 Pd at 1.97 Å and 1 Cu at 2.05 Å"}, "shortest_distances_of_other_pairs_Å": {"Cu–Pd": 3.55}, "lowest_mixture_of_other_formulas": [{"formula": "Cu3(AsO4)2", "space_group": "P-1", "share_of_atoms": 0.361, "formation_energy_eV_per_atom": -1.077, "structure_is_from": "the Materials Project"}, {"formula": "PdO2", "space_group": "Pnnm", "share_of_atoms": 0.333, "formation_energy_eV_per_atom": -0.449, "structure_is_by_analogy": true}, {"formula": "CuAs2O6", "space_group": "C2/m", "share_of_atoms": 0.25, "formation_energy_eV_per_atom": -1.157, "structure_is_from": "Alexandria"}, {"formula": "O2", "space_group": "C2/m", "share_of_atoms": 0.056, "formation_energy_eV_per_atom": -0.028, "structure_is_from": "the Materials Project"}], "energy_above_that_mixture_meV_per_atom": 81}, "notes_on_the_results": {"notes": ["Through its 6 O, Cu shares corners with 6 Pd and 6 As. Through its 6 O, Pd shares edges with 3 As, and corners with 6 Cu. Through its 6 O, As shares edges with 3 Pd, and corners with 6 Cu.", "The formation energy is relative to fcc Cu, fcc Pd (ferromagnetic in r²SCAN, unlike the real metal; the moments lower that metal by about 10 meV per Pd atom), black As (not its usual form) and O₂ molecules."]}, "run_times": {"relaxation_and_ground_state": ["The learned potential PET-MAD, first guess at the structure, which DFT may not use (18 atoms): 10 s on 4 vCPUs (AMD EPYC).", "r²SCAN single point, 7 runs (18 atoms): from 13 s (196 k-points, light settings) to 30 s (196 k-points, spin-polarised, light settings) on 4 vCPUs (AMD EPYC), summing to 2.3 min.", "r²SCAN single point, 15 runs (spin-polarised): from 9 s (18 atoms, 144 k-points, light settings) to 53 s (72 atoms, 48 k-points, light settings) on 16 vCPUs (AMD EPYC), summing to 6.5 min.", "r²SCAN relaxation, 3 runs (spin-polarised): from 17 s (18 atoms, 320 k-points, 5 steps) to 49 s (36 atoms, 147 k-points, 5 steps) on 16 vCPUs (AMD EPYC), summing to 84 s.", "r²SCAN single point with band energies, 5 runs (18 atoms, 600 k-points, spin-polarised): from 17 s (bands at 19 k-points) to 37 s (bands at 475 k-points) on 16 vCPUs (AMD EPYC), summing to 2.0 min.", "Together these used 2.8 vCPU-hours."]}}